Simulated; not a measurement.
{"formula": "Tl3Nd2DySe6", "space_group": "C2/m", "property": "effective masses", "method": {"name": "r²SCAN+rVV10 without spin–orbit coupling or phonons, as the bare bands' conductivity masses, averaged over each edge's carriers at 300 K", "program": "Our DFT code and BoltzTraP2 26.3.1", "known_error": "We have no test with 4f electrons in the core, and in our tests against HSE06 with spin–orbit coupling, r²SCAN's mean masses were 8% off for the electrons of 12 semiconductors and 13% off for the holes of nine, which were mostly too light."}, "notes": ["A carrier's mass is the harmonic mean over directions.", "The distance to the next band is the least at one k-point, among the states within 0.1 eV of the edge.", "Spin–orbit coupling on its heavy atoms can change the masses markedly.", "Real 4f levels, which are left out, can lie within the gap, and then take the place of a band edge.", "Coordinates of k are in the reciprocal axes of the conventional cell.", "The remaining notes are on the crystal's structure and ground state.", "Nd and Dy are calculated as trivalent, with their 4f electrons held in the core, so those moments and levels are left out. Their PAW files are pslibrary's, regenerated with an added f projector that was set by agreement with VASP.", "The gap in r²SCAN+rVV10 is typically 20 to 30% too narrow, by our tests.", "The ground state's values with spin–orbit coupling are our DFT code's without it, plus the changes that VASP finds in r²SCAN, since our DFT code can't add it with our PAW files that hold 4f electrons in the core."], "values": {"electron_mass_mₑ": 0.78, "electron_masses_by_direction_mₑ": {"along a": 0.51, "along b": 0.59, "normal to the ab plane": 4.9}, "electron_density_of_states_mass_mₑ": 2.7, "effective_density_of_conduction_states_at_300_K_per_cm3": 1.1e+20, "conduction_bottom_at": "zone-boundary point k = (0.5, 0.5, −0.5)", "distance_to_the_next_conduction_band_eV": 0.17, "hole_mass_mₑ": 0.28, "hole_masses_by_direction_mₑ": {"normal to the ab plane": 0.18, "along a": 0.4, "along b": 0.4}, "hole_density_of_states_mass_mₑ": 0.29, "effective_density_of_valence_states_at_300_K_per_cm3": 4e+18, "valence_top_at": "zone-boundary point k = (0, 0, 0.5)", "distance_to_the_next_valence_band_eV": 1.02}, "structure": {"cell": {"a": 7.325, "b": 12.683, "c": 8.053, "beta": 107.64}, "sites": [["Tl", "2a", 0, 0, 0], ["Tl", "4g", 0, 0.3314, 0], ["Nd", "4h", 0, 0.1665, 0.5], ["Dy", "2d", 0, 0.5, 0.5], ["Se", "4i", 0.2463, 0, 0.7125], ["Se", "8j", 0.2323, 0.3378, 0.7101]], "relaxed_in": "r²SCAN+rVV10", "starting_structure": "a calculated one from the Alexandria database"}, "ground_state": {"method": "r²SCAN+rVV10", "program": "our DFT code", "energy_above_hull_meV_per_atom": 2, "magnetic_order_without_4f_moments": "none"}, "run_times": {"this_property": ["Our DFT code, r²SCAN+rVV10 single point with band energies, 6 runs (12 atoms, 24 k-points): from 8 s (bands at 55 k-points) to 53 s (bands at 320 k-points) on 16 vCPUs, summing to 3.8 min.", "BoltzTraP2, band interpolation and Boltzmann transport (12 atoms, 4 bands, 718 irreducible k-points): 25 s on 4 vCPUs (Intel Xeon).", "Together these used 62 vCPU-minutes."]}}